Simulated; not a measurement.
{"fragment": "CH3CHI", "formula": "C2H4I", "face": "Ir(111)", "about": "Part of a network of reactions for the thermal atomic layer deposition of Ir on itself. The slab was cut from the crystal at rev-vdW-DF2's lattice (a = 3.859 Å), and is 11.1 Å thick, with its lowest 67% of atoms held. In rev-vdW-DF2's tests of this slab with Cl, CO and an adatom, a finer k-mesh than the energies' moved an energy of adsorption by up to 0.02 eV (1.0%), a wider cell (where the site was the same) by 0.05 eV (2.3%), and more held layers by 0.06 eV (2.9%), where the percentages are of those energies' mean size.", "method": "Plane-wave PAW DFT. rev-vdW-DF2 made the structures and vibrations, from starts that learned potentials proposed, and r²SCAN+rVV10, optB88-vdW and RPBE are single points on those structures. optB88-vdW is close kin to rev-vdW-DF2, so their agreement shows little, and RPBE has no dispersion, so it binds large fragments too weakly. A star marks what is adsorbed. Each fragment is alone in its cell on a clean face, where a film that grows is crowded and rough. Energies are electronic, with no zero-point energy unless they say so. The slab is Ir96, with its lowest 64 atoms held, in a cell of 1.03 nm² by 27.5 Å, with a dipole correction. Its k-mesh is 2×2 shifted for structures and 3×3 shifted for energies, which are extrapolated from a Gaussian smearing of 0.2 eV. Each energy had a search for lower electronic states. rev-vdW-DF2's also tested for a magnet, and the other methods have spin only where it found one. Free molecules and solids were relaxed in rev-vdW-DF2 too, in cells and meshes of their own, and each method has one cutoff for them and the slab. Atoms count as bonded within 1.22 times the sum of their covalent radii plus 0.1 Å, and hollows of different stacking aren't told apart. Wavenumbers are with the slab held still, so by the reduced mass the stretch of a bond to one of its atoms is too low, by up to about half where that atom is much the lighter.", "search": "The learned potential PET-MAD relaxed 112 starts, which were made by docking it at random sites. Another learned potential relaxed 144 more starts. DFT relaxed 3 of the proposed structures.", "known_errors": ["Against 9 binding energies of H, O and small molecules on Ru, Rh and Ir, derived from measurements, the mean absolute error was 0.33 eV (29% of the mean size) in rev-vdW-DF2, 0.49 (43%) in r²SCAN+rVV10, 0.33 (29%) in optB88-vdW and 0.29 (25%) in RPBE. In rev-vdW-DF2, all of them were too strong. RPBE's error is mostly that of NH₃ and two alkanes, which it binds too weakly or not at all. In rev-vdW-DF2, 7 differences between them of over 0.2 eV (0.61 on average) were 25% off, and 100% had the right sign. So rev-vdW-DF2 missed our pass mark (0.2 eV and 25%, with differences under 50% off and 85% right in sign). Trends between faces are barely tested. No measured case had a halogen, a precursor or a large ligand, or was on Mo or a compound.", "A random 75 early fragments were searched again, about three times as hard and from another seed. In rev-vdW-DF2 that found a state over 0.1 eV lower (3% of a mean formation energy) in 6 of them, by at most 0.8 eV. The larger ones among them had had about 50 to 65 starts on PET-MAD, where later ones have 112."], "first_starts_that_became_something_else_on_PET-MAD": {"CH3CH* + I*": 107, "CH2CHI* + H*": 3, "CH3C* + H* + I*": 1, "CH2CH* + H* + I*": 1}, "outcome": "No minimum was found in which it stays whole. In rev-vdW-DF2 the lowest of its starts relaxed to CH3CH* + I*.", "run_times": ["a search for a fragment's poses with the learned potential PET-MAD (103 atoms): 550 s on 16 vCPUs (AMD EPYC).", "relaxations with a learned potential, and not DFT (103 atoms): 20 s on one shared H100.", "rev-vdW-DF2 relaxation of a slab, 4 runs (96 to 103 atoms): 58 to 363 s each on 16 vCPUs (AMD EPYC).", "rev-vdW-DF2 single point on a slab, with a search for lower electronic states, 2 runs (96 atoms): 30 to 457 s each on 16 vCPUs (AMD EPYC).", "r²SCAN+rVV10 single point on a slab, with a search for lower electronic states (96 atoms): 206 s on 16 vCPUs (AMD EPYC).", "optB88-vdW single point on a slab, with a search for lower electronic states (96 atoms): 52 s on 16 vCPUs (AMD EPYC).", "RPBE single point on a slab, with a search for lower electronic states (96 atoms): 39 s on 16 vCPUs (AMD EPYC)."]}